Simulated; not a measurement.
{"formula": "SrZnOS", "space_group": "P6_3mc", "property": "band gap under pressure", "method": {"name": "r²SCAN, from cells of slightly less and more volume with the shape and atoms relaxed, at 0 K", "program": "dft", "known_error": "In our tests of r²SCAN on nine mostly stiff crystals without moments, the gap's dE/d ln V was on average 1.0 eV from the measured one and its dE/dP 7 meV per GPa, though a soft crystal's error per GPa can be many times that."}, "notes": ["The remaining notes are on the crystal's structure and ground state.", "The gap in r²SCAN is typically 20 to 30% too narrow, by our tests."], "structure": {"cell": {"a": 3.911, "c": 11.575}, "sites": [["Sr", "2b", "1/3", "2/3", 0], ["Zn", "2a", 0, 0, 0.2307], ["O", "2a", 0, 0, 0.0678], ["S", "2b", "1/3", "2/3", 0.3038]], "relaxed_in": "r²SCAN", "starting_structure": "a calculated one, made by putting other elements into a structure from the Materials Project or the Crystallography Open Database and relaxing it with the learned potential PET-OMat"}, "values": {"gap_slope_with_pressure_meV_per_GPa": 50.8, "gap_slope_with_log_volume_eV": -3.53, "least_direct_gap_slope_with_log_volume_eV": -3.53, "hydrostatic_bulk_modulus_GPa": 69.5}, "ground_state": {"method": "r²SCAN", "program": "dft", "energy_above_hull_meV_per_atom": 0, "band_gap_eV": 3.13, "magnetic_order": "none"}, "notes_on_the_results": {"notes": ["With 2% less and more volume (steps of 0.02 in ln V), and the shape and atoms relaxed, the pressure changes by +1.45 and −1.33 GPa, which is a bulk modulus of 69.5 GPa. Each 1% of volume changes a by 0.28% and c by 0.45%.", "The r²SCAN gap changes by +70 meV when squeezed and by −72 meV when stretched, so dE/d ln V is −3.53 eV and dE/dP is 50.8 meV per GPa.", "The gap stays direct, so the least direct gap has nearly the same slope."]}, "run_times": {"this_property": ["r²SCAN relaxation in a fixed cell, 5 runs (8 atoms, 400 k-points): from 12 s (1 step) to 40 s (4 steps) on 4 vCPUs (AMD EPYC), summing to 2.2 min.", "r²SCAN single point with band energies, 3 runs (8 atoms, 72 k-points, bands at 38 k-points): 15 s each on 4 vCPUs (AMD EPYC), summing to 45 s.", "Together these used 12 vCPU-minutes."]}}